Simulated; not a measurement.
{"material": "amorphous Hf₀.₅Ti₀.₅O₁.₇₁N₀.₁₉ on 4H-SiC", "family": "amorphous insulators on GaN and silicon carbide", "design": {"channel": "4H-SiC", "host": "Hf", "guest": "Ti", "share": 0.5, "nitrogen": 0.1}, "what": "one cell of amorphous Hf₀.₅Ti₀.₅O₁.₇₁N₀.₁₉", "formula": "Hf17Ti17N6O59", "method": "Quenched from the melt with the learned potential PET-MAD, which also gave the vibrations, and relaxed with its cell in r²SCAN (our DFT code). The gap with vibrations is from one snapshot, so its difference from the gap at rest is noisy. A gap is at Γ. It passes over one filled level for every 20 anions, and up to as many empty ones that are spread over fewer than ten atoms. The optical permittivity is from r²SCAN in VASP.", "check_against_measurements": {"summary": "Barriers for holes were compared with 18 photoemission values from three groups, mostly of simple oxides on GaN. A change of insulator within one group's values was 0.63 eV off, against 1.03 eV for predicting no change, but among the metal oxides alone it was hardly better than predicting no change. Barriers for electrons failed the same check (1.6 eV off, no better than no change), and oxynitrides, the interface's own dipole and the other properties are unchecked.", "properties": {"barrier for holes": {"bar": "missed, with an error in a change of 0.63 eV, where 0.5 was allowed and predicting no change gives 1.03", "least_change_taken_as_resolved": "0.65 eV"}}, "failed": {"barrier for electrons": "an error in a change of 1.63 eV, against a bar of 0.50 and 1.60 for predicting no change"}}, "known_limit": "Against 12 measured cases on GaN and SiC, ten of this method's conduction edges were within about 0.8 eV, as often high as low. MgO's was about 3 eV too low, and that of an oxide of Al and Ti 1.5 eV too high. So a change in the barrier for electrons between insulators was no better than predicting none.", "caveats": ["By our own rule, a cell is partly crystallised if its cations' strongest Bragg peak is over half a perfect crystal's. Glassy ones have 0.15 to 0.4 of it, and some lie between.", "The hybrid's gaps of these glasses can miss those of real films by about 2 eV either way. Silica's is 9.9 eV against a measured 8.9 (Afanas'ev and Stesmans, 2000), and MgO's barriers on GaN are 2.3 eV for holes and 0.1 for electrons, against a measured 1.2 and 2.8 (Supardan and colleagues, 2019)."], "quench_ps": 13.8, "partly_crystallised": false, "density_g_cm3": 6.271, "optical_permittivity_zz": 4.605, "gap_ev": {"r2scan": 3.238, "hse06": 4.227, "dielectric_dependent_pbe0": 4.687, "dielectric_dependent_pbe0_with_vibrations": 4.463}, "cations": {"Hf": {"anions_around": 6.235, "median_bond_angstrom": 2.104}, "Ti": {"anions_around": 5.235, "median_bond_angstrom": 1.916}}, "largest_force_left_ev_angstrom": 0.036, "structure_from_learned_potential": {"lattice_angstrom": [[10.91, 0.0, 0.0], [0.0, 10.91, 0.0], [0.0, 0.0, 10.91]], "sites_fractional": [["O", 0.2672, 0.2675, 0.3306], ["Hf", 0.9994, 0.8203, 0.3415], ["Hf", 0.7139, 0.7823, 0.3521], ["Hf", 0.2408, 0.6073, 0.3255], ["O", 0.9968, 0.3142, 0.2625], ["O", 0.7069, 0.5555, 0.7409], ["O", 0.8176, 0.0299, 0.9001], ["Hf", 0.3342, 0.1193, 0.2286], ["Hf", 0.1062, 0.4196, 0.8526], ["Ti", 0.8708, 0.6105, 0.7767], ["O", 0.9917, 0.8536, 0.9912], ["O", 0.6948, 0.1408, 0.4441], ["Hf", 0.6355, 0.1228, 0.8356], ["Ti", 0.3345, 0.6412, 0.0002], ["O", 0.2298, 0.0543, 0.6461], ["O", 0.2782, 0.4773, 0.9574], ["O", 0.616, 0.4138, 0.5355], ["O", 0.4643, 0.0832, 0.0965], ["Ti", 0.1571, 0.3336, 0.1788], ["N", 0.9337, 0.2942, 0.8455], ["Ti", 0.9896, 0.1267, 0.2568], ["Hf", 0.0049, 0.8828, 0.8022], ["O", 0.5699, 0.9759, 0.9155], ["O", 0.1132, 0.4707, 0.4524], ["N", 0.5781, 0.8957, 0.2954], ["O", 0.195, 0.7235, 0.0093], ["O", 0.9805, 0.5475, 0.885], ["O", 0.5753, 0.8036, 0.7384], ["O", 0.3218, 0.0502, 0.8779], ["Hf", 0.6768, 0.3174, 0.3824], ["N", 0.2991, 0.2562, 0.0847], ["O", 0.7315, 0.2786, 0.2114], ["Ti", 0.4689, 0.7802, 0.2222], ["O", 0.34, 0.4825, 0.4182], ["O", 0.8295, 0.4172, 0.4281], ["O", 0.4817, 0.2491, 0.8494], ["O", 0.6087, 0.6788, 0.2139], ["Hf", 0.1819, 0.1386, 0.9768], ["O", 0.8336, 0.8128, 0.2158], ["O", 0.0519, 0.0592, 0.8787], ["N", 0.6759, 0.6449, 0.4788], ["O", 0.2014, 0.7107, 0.4826], ["Ti", 0.5598, 0.0308, 0.3941], ["O", 0.6997, 0.2268, 0.9782], ["O", 0.0707, 0.323, 0.029], ["O", 0.5758, 0.4543, 0.3035], ["Hf", 0.507, 0.5508, 0.458], ["O", 0.7762, 0.4708, 0.0635], ["O", 0.2306, 0.2655, 0.8403], ["Hf", 0.2524, 0.6666, 0.6682], ["O", 0.4284, 0.8079, 0.0547], ["N", 0.9672, 0.0204, 0.6597], ["Ti", 0.9853, 0.472, 0.3547], ["O", 0.1804, 0.5046, 0.7113], ["O", 0.3644, 0.6162, 0.1731], ["O", 0.1144, 0.2363, 0.5327], ["O", 0.9083, 0.143, 0.1065], ["O", 0.8624, 0.7741, 0.7819], ["O", 0.5142, 0.1737, 0.298], ["Hf", 0.8655, 0.314, 0.0259], ["O", 0.3591, 0.6847, 0.8289], ["O", 0.4422, 0.5841, 0.6318], ["O", 0.338, 0.9366, 0.2855], ["O", 0.7005, 0.0379, 0.1462], ["O", 0.1537, 0.7622, 0.2442], ["Ti", 0.7553, 0.5251, 0.5605], ["Ti", 0.4237, 0.9647, 0.9855], ["Ti", 0.2385, 0.3393, 0.4804], ["Ti", 0.2979, 0.8667, 0.4439], ["O", 0.8581, 0.8629, 0.4555], ["Hf", 0.3496, 0.1709, 0.7228], ["Ti", 0.1299, 0.8524, 0.0985], ["O", 0.239, 0.9788, 0.0708], ["Hf", 0.8142, 0.0284, 0.5395], ["O", 0.9575, 0.635, 0.342], ["Hf", 0.6103, 0.5095, 0.1204], ["O", 0.1348, 0.4945, 0.2204], ["Hf", 0.5362, 0.6351, 0.7818], ["O", 0.4233, 0.0007, 0.4847], ["O", 0.1301, 0.7796, 0.7375], ["Ti", 0.3921, 0.342, 0.9726], ["N", 0.0094, 0.957, 0.2078], ["O", 0.3543, 0.2919, 0.5872], ["O", 0.3635, 0.8247, 0.6043], ["O", 0.6459, 0.9266, 0.5253], ["O", 0.5245, 0.575, 0.9637], ["O", 0.7567, 0.1345, 0.6949], ["Ti", 0.5089, 0.9105, 0.631], ["O", 0.9093, 0.5686, 0.6239], ["O", 0.1366, 0.9361, 0.4416], ["O", 0.1432, 0.1463, 0.1905], ["Ti", 0.6214, 0.1771, 0.1316], ["Ti", 0.9103, 0.1343, 0.7969], ["Hf", 0.8587, 0.958, 0.085], ["O", 0.5197, 0.3516, 0.0803], ["O", 0.5071, 0.0646, 0.7007], ["O", 0.9423, 0.0973, 0.4198], ["O", 0.4055, 0.7191, 0.3775], ["Ti", 0.097, 0.0709, 0.5526]]}, "structure_after_r2scan": {"lattice_angstrom": [[10.858, 0.266, 0.045], [0.266, 10.811, 0.163], [0.045, 0.163, 11.008]], "sites_fractional": [["O", 0.2753, 0.286, 0.3252], ["Hf", 0.033, 0.8149, 0.3795], ["Hf", 0.75, 0.7546, 0.3171], ["Hf", 0.2527, 0.5972, 0.3106], ["O", 0.9766, 0.333, 0.2437], ["O", 0.7108, 0.5624, 0.7384], ["O", 0.8197, 0.0375, 0.8935], ["Hf", 0.3343, 0.1217, 0.2317], ["Hf", 0.0961, 0.4233, 0.8516], ["Ti", 0.8672, 0.6278, 0.7697], ["O", 0.0039, 0.8664, 0.987], ["O", 0.6909, 0.1393, 0.4441], ["Hf", 0.6381, 0.1273, 0.8369], ["Ti", 0.3355, 0.6322, 0.9969], ["O", 0.2292, 0.0584, 0.6523], ["O", 0.2732, 0.4737, 0.9576], ["O", 0.632, 0.4124, 0.5405], ["O", 0.4638, 0.0829, 0.0961], ["Ti", 0.1423, 0.3306, 0.1825], ["N", 0.931, 0.3015, 0.845], ["Ti", 0.9809, 0.107, 0.2586], ["Hf", 0.0104, 0.8861, 0.7979], ["O", 0.5832, 0.9766, 0.9221], ["O", 0.1086, 0.4781, 0.4379], ["N", 0.601, 0.8855, 0.3085], ["O", 0.2015, 0.7261, 0.0196], ["O", 0.9753, 0.562, 0.8808], ["O", 0.5621, 0.8021, 0.7517], ["O", 0.3181, 0.0473, 0.886], ["Hf", 0.6969, 0.3183, 0.3877], ["N", 0.2812, 0.2442, 0.0862], ["O", 0.7328, 0.2724, 0.2143], ["Ti", 0.4828, 0.7947, 0.2319], ["O", 0.3398, 0.4905, 0.4371], ["O", 0.8419, 0.4221, 0.4272], ["O", 0.4749, 0.2496, 0.8541], ["O", 0.6092, 0.6676, 0.2207], ["Hf", 0.1658, 0.139, 0.9717], ["O", 0.7992, 0.7987, 0.1476], ["O", 0.0552, 0.062, 0.8595], ["N", 0.6808, 0.6434, 0.4709], ["O", 0.1916, 0.7134, 0.4741], ["Ti", 0.5644, 0.0246, 0.3982], ["O", 0.6969, 0.2287, 0.9811], ["O", 0.0649, 0.3247, 0.0269], ["O", 0.5737, 0.4424, 0.3126], ["Hf", 0.5149, 0.5483, 0.4619], ["O", 0.7606, 0.4691, 0.0704], ["O", 0.2235, 0.2665, 0.8413], ["Hf", 0.2548, 0.6567, 0.662], ["O", 0.4348, 0.8114, 0.0657], ["N", 0.9692, 0.0223, 0.653], ["Ti", 0.9829, 0.4825, 0.34], ["O", 0.1785, 0.4997, 0.7076], ["O", 0.3752, 0.5877, 0.1674], ["O", 0.1125, 0.2453, 0.5262], ["O", 0.9259, 0.1368, 0.0968], ["O", 0.8607, 0.7941, 0.7742], ["O", 0.5093, 0.1619, 0.2958], ["Hf", 0.8592, 0.3129, 0.0338], ["O", 0.3501, 0.6736, 0.8257], ["O", 0.4488, 0.5779, 0.6346], ["O", 0.3555, 0.9332, 0.2853], ["O", 0.707, 0.0425, 0.1537], ["O", 0.1621, 0.7593, 0.251], ["Ti", 0.7645, 0.528, 0.5598], ["Ti", 0.4344, 0.9656, 0.987], ["Ti", 0.2412, 0.3432, 0.4774], ["Ti", 0.3113, 0.8604, 0.4437], ["O", 0.8581, 0.8637, 0.437], ["Hf", 0.345, 0.1718, 0.7279], ["Ti", 0.1264, 0.8551, 0.1065], ["O", 0.2213, 0.9877, 0.0839], ["Hf", 0.8141, 0.0228, 0.5403], ["O", 0.9365, 0.6533, 0.3324], ["Hf", 0.5913, 0.5066, 0.1274], ["O", 0.1341, 0.4967, 0.2124], ["Hf", 0.5347, 0.6296, 0.784], ["O", 0.4231, 0.9991, 0.4871], ["O", 0.1303, 0.7759, 0.7259], ["Ti", 0.3812, 0.3321, 0.9794], ["N", 0.9929, 0.9355, 0.2238], ["O", 0.3549, 0.2858, 0.5849], ["O", 0.3665, 0.8148, 0.5979], ["O", 0.6462, 0.9345, 0.5475], ["O", 0.5215, 0.576, 0.9641], ["O", 0.7544, 0.1431, 0.6918], ["Ti", 0.5067, 0.9139, 0.637], ["O", 0.9135, 0.5847, 0.6206], ["O", 0.1518, 0.9473, 0.4446], ["O", 0.138, 0.145, 0.2411], ["Ti", 0.6176, 0.1795, 0.1372], ["Ti", 0.909, 0.1452, 0.7891], ["Hf", 0.8517, 0.9523, 0.0733], ["O", 0.5055, 0.3466, 0.0875], ["O", 0.5049, 0.0647, 0.7098], ["O", 0.935, 0.1045, 0.422], ["O", 0.4071, 0.7131, 0.3719], ["Ti", 0.1008, 0.0798, 0.5527]]}, "run_times": ["r²SCAN and HSE06 on the channel's crystal in our DFT code (8 atoms): 8 s on 16 vCPUs (Intel Xeon).", "melt, quench and vibrations of the glass with PET-MAD, 6 runs (99 atoms): 1,106 to 1,254 s each on 4 vCPUs (Intel Xeon).", "r²SCAN relaxation of the glass in our DFT code, 6 runs (99 atoms): 275 to 883 s each on 16 vCPUs (AMD EPYC, Intel Xeon).", "levels of the glass in our DFT code, once with HSE06 and twice with dielectric-dependent PBE0, 6 runs (99 atoms): 352 to 771 s each on 16 vCPUs (AMD EPYC).", "melt and quench of the insulator on the channel with PET-MAD, 10 runs (278 atoms): 705 to 2,109 s each on 16 vCPUs (AMD EPYC, Intel Xeon).", "r²SCAN relaxation of the stack in our DFT code, 10 runs (374 atoms): 266 to 608 s each on 16 vCPUs (AMD EPYC)."]}